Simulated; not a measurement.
{"formula": "V2Cr4C3P3", "space_group": "C2/c", "property": "magnetic ground state among collinear orders", "method": {"name": "r²SCAN", "program": "dft", "known_error": "On metals of V to Ni other than oxides and halides in our tests, it told rightly whether a magnet has a net moment or is an antiferromagnet in 82 of 96, made strong magnets' net moments 14% too large on average, and gave moments to 13 of 22 that have no magnetic order. Its competing phases and elements may have used any of our builds. Put on one zero, their energies agreed within 0.13 meV per atom in nine of ten, but about one magnetic run in fifty ended in another state."}, "notes": ["The moments are spins alone, and a site's is that within a sphere whose radius is about 0.4 of its atom's shortest bond.", "A label such as Cr1 counts that element's sites, in the structure's order.", "r²SCAN puts the magnetic metals Cr, Fe and Co too low in energy beside many of their compounds, so one that has been made can seem unstable, most of all where that element is among its competing phases.", "Plain r²SCAN's moments in the antiferromagnetic metals that we tested were about right where the measured ones are large, but 1 to 2 μB too high where those are about 2 μB or less. Plain r²SCAN also gives moments, small or large, to many metals that have no magnetic order."], "caution": "Some of these results are doubtful; see the notes after them.", "structure": {"cell": {"a": 9.142, "b": 5.285, "c": 11.273, "beta": 105.73}, "sites": [["V", "8f", 0.0508, 0.085, 0.8994], ["Cr", "8f", 0.1162, 0.4177, 0.0955], ["Cr", "8f", 0.2184, 0.4134, 0.4036], ["C", "4c", 0.25, 0.25, 0], ["C", "8f", 0.0821, 0.2468, 0.4997], ["P", "4e", 0, 0.5715, 0.25], ["P", "8f", 0.1717, 0.0873, 0.2501]], "relaxed_in": "r²SCAN", "starting_structure": "a calculated one from the Open Quantum Materials Database"}, "values": {"magnetic_order": "antiferromagnetic", "kind_of_order_is_decided_in_this_method": true, "net_moment_μB_per_formula_unit": 0.0, "site_moments_μB": {"V": [0.17, -0.17, 0.03, -0.03], "Cr1": [1.68, -1.68], "Cr2": [1.67, -1.67, 1.61, -1.61], "C2": [0.05, -0.05, 0.0], "P1": [0.08, -0.08], "P2": [0.07, -0.07, 0.0]}, "list_of_orders": [{"order": "the ground state's order (spins opposed in all of the Cr1–Cr2 pairs at 2.74 Å, half of the Cr2–Cr2 pairs at 2.75 Å and all of the Cr1–Cr1 pairs at 2.75 Å)", "energy_meV_per_magnetic_atom": -7.5}, {"order": "spins opposed in all of the Cr1–Cr2 pairs at 2.74 Å, all of the Cr2–Cr2 pairs at 2.75 Å and none of the Cr1–Cr1 pairs at 2.75 Å", "energy_meV_per_magnetic_atom": -1.4}, {"order": "parallel spins on Cr1 and Cr2 with V opposed", "energy_meV_per_magnetic_atom": 0}]}, "ground_state": {"method": "r²SCAN", "program": "dft", "energy_above_hull_meV_per_atom": 105}, "notes_on_the_results": {"notes": ["By their coarse meshes of k-points, the list's energies can be several meV off.", "Spins are opposed in half of the Cr2–Cr2 pairs at 2.71 Å and in all of the Cr1–Cr1 pairs at 2.72 Å.", "This is the lowest state found from 62 collinear starts. The list's distances and energies, per Cr, are from rougher runs with fewer k-points, on the structure relaxed from parallel spins. With the two compared states relaxed and with the full k-points, this state lies 18.4 meV per Cr below the state whose large Cr spins are parallel. The list leaves out further states, from +0.8 up.", "In its magnetic order, a distortion shifts atoms by up to 0.02 Å, which is averaged out in the structure that is given."]}}